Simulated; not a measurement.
{"material": "amorphous SiO₂/largely crystalline HfO₂ with an oxide layer of 75% Tl and 25% Al", "family": "dipole layers between amorphous silica and largely crystalline hafnia", "design": {"dopant": "Al", "codopant": "Tl", "share": 75}, "added_cations_1e14_per_cm2": {"Al": 1.81, "Tl": 5.44}, "method": "Learned potentials made this structure. NEP89 quenched the two films, and PET-MAD relaxed them, and then, with every mass set to 25 u, melted the middle of the stack at 5000 K, held it at 3200 K for 4.5 ps, cooled it to 1400 K in 9 ps and then to 100 K, and relaxed it. r²SCAN at 500 eV (PAW, Γ point, dipole correction) then relaxed it for up to 12 steps, towards 0.12 eV/Å. Atoms tagged 0 stayed where the potentials put them, and those tagged 2 moved as one body. The undoped stacks' and crystalline oxides' values were calculated beforehand in the DFT code, with the same PAW files. A threshold shift is the vacuum step of a blank, which is the same stack with a layer of HfO₂, less this stack's.", "check_against_measurements": "This method missed its check: for six elements, differences between mean shifts were 0.32 V off, where 0.25 was allowed and predicting no change gives 0.44. That supports a large change's direction, and not its size. The other quantities are unchecked. Measured with Al alone, in other stacks: +40 mV for each 10¹⁴/cm² (Suarez-Segovia et al., IEEE Electron Device Letters), and +0.12 V for 0.56 nm of its oxide (Zheng et al., IEEE Transactions on Electron Devices, 2022). No measured shift was compared for Tl.", "limits": "There is no silicon channel, gate metal or fixed charge, and the layer was put at the interface by hand. The potentials have no explicit long-range electrostatics. PET-MAD's energies favour large dipoles more than r²SCAN's do, so it probably exaggerates differences between layers. The slab's free faces can set its gap. The melt's height is fixed by an assumed volume for each oxide, which the added thickness mostly repeats.", "note": "This is one small glass. Its step scatters from glass to glass by 0.6 to 1.2 V, depending on the layer, so only the mean of many is a prediction. A state's shares are as the DFT code divides it among the atoms, and another division would give other shares.", "zero_of_the_shifts": "The blank only adds HfO₂ to HfO₂, which should shift nothing, yet its vacuum step lies 0.26 ± 0.05 V from that of the stack with no layer, for an unknown cause. So the zero of these shifts is unsure by about that much, and those from the blank were mostly more negative than the measured ones.", "threshold_shift_of_all_cells_V": {"mean": -1.077, "standard_error": 0.091, "cells": 123, "mean_from_the_stack_with_no_layer": -0.815}, "r2SCAN": {"vacuum_step_hafnia_less_silica_eV": -1.333, "slab_gap_eV": 3.226, "highest_filled_state_shares": {"O": 0.74, "Si": 0.03, "Hf": 0.0, "Tl": 0.23, "Al": 0.0}, "lowest_empty_state_shares": {"O": 0.26, "Si": 0.01, "Hf": 0.01, "Tl": 0.72, "Al": 0.0}, "threshold_shift_V": 0.279, "largest_force_left_eV_per_angstrom": 0.103, "dopants": {"Al": {"effective_coordination_number": 3.96, "oxygen_bond_angstrom": 1.758, "share_of_its_oxygens_on_Si": 0.62, "share_of_its_oxygens_on_Hf": 0.38}, "Tl": {"effective_coordination_number": 3.55, "oxygen_bond_angstrom": 2.659, "share_of_its_oxygens_on_Si": 0.62, "share_of_its_oxygens_on_Hf": 0.48}}, "Si_O_Si_bridges": 43, "oxygens_on_one_Si": 10, "O_O_bonds": 0}, "structure_from_the_learned_potentials": {"cell_angstrom": [10.5, 10.5, 29.0], "elements": "O Si O O O Si Si Si Si O O Si O O Si O O Si O O O Si O O O O O Si Si Si O O O O O Si O Si O Si O O O Si Si O O O Si Si O O Si O Si O O O O O O Si O O Si O O O O O O Si Hf O O Hf O Hf O Hf O O Hf O Hf O O O O O Hf Hf Hf O O Hf O O O Hf O Hf O Hf O O O O Hf Hf Hf Hf O Hf O O O Hf O O O O O Hf O Hf O O O O Hf O O O O Hf O O O O O Hf O O Tl O Tl O O Al O O Tl O Tl Al Tl Tl", "tags": "00010110100001111010110111100011010001011100000110011110100001100101011122221121112222111111222122112222111122111222211221212211111221112122221111111111111111", "positions_angstrom": [[9.705, 2.914, 5.274], [5.353, 4.503, 6.684], [2.316, 9.972, 5.798], [6.13, 3.72, 10.599], [0.91, 6.389, 7.614], [9.229, 6.189, 11.797], [4.992, 9.289, 11.412], [0.956, 6.766, 6.015], [1.62, 7.054, 11.631], [6.154, 0.969, 7.88], [7.594, 1.298, 5.712], [10.492, 2.656, 8.424], [0.578, 3.699, 7.328], [7.725, 8.628, 10.251], [4.98, 2.622, 11.036], [1.526, 7.246, 10.025], [2.17, 10.046, 10.172], [9.18, 1.547, 6.05], [5.34, 9.992, 9.989], [6.654, 5.392, 6.305], [1.079, 3.684, 11.676], [2.265, 9.912, 11.792], [1.204, 1.643, 8.802], [1.101, 0.378, 12.416], [0.872, 7.604, 15.634], [5.601, 1.824, 12.231], [9.082, 4.568, 12.03], [7.882, 5.614, 7.311], [3.874, 9.891, 6.335], [2.011, 6.292, 8.8], [0.214, 6.579, 12.271], [6.461, 6.253, 9.978], [5.508, 2.968, 6.168], [2.618, 5.802, 11.944], [10.183, 0.298, 5.701], [0.75, 9.684, 6.264], [4.953, 0.424, 5.632], [7.779, 7.196, 9.585], [9.308, 1.839, 7.649], [2.409, 4.411, 11.1], [10.159, 0.084, 10.207], [3.67, 3.515, 11.456], [0.666, 5.363, 5.192], [6.073, 1.426, 6.314], [3.725, 6.947, 6.497], [9.153, 5.271, 6.466], [5.13, 4.514, 8.306], [2.219, 4.827, 9.524], [10.012, 3.41, 11.364], [10.303, 4.247, 6.007], [4.221, 5.457, 6.04], [9.879, 3.32, 9.758], [0.975, 0.084, 9.224], [9.045, 9.984, 12.551], [6.319, 4.731, 9.392], [3.804, 10.355, 7.899], [9.595, 1.992, 12.043], [2.442, 7.147, 5.561], [4.506, 8.368, 6.26], [0.769, 9.697, 7.897], [0.193, 8.203, 5.798], [0.862, 9.018, 16.412], [6.247, 9.36, 12.48], [7.91, 7.113, 7.961], [4.909, 0.551, 8.849], [4.421, 7.828, 11.282], [7.689, 4.542, 8.532], [4.452, 1.865, 9.677], [3.37, 6.848, 8.094], [3.793, 10.234, 12.192], [9.087, 6.423, 10.202], [10.078, 0.452, 11.788], [0.894, 6.567, 23.37], [0.885, 2.565, 21.802], [0.893, 5.09, 21.986], [4.391, 1.313, 23.382], [0.903, 0.794, 18.194], [2.739, 10.254, 18.397], [2.643, 5.416, 23.802], [0.892, 2.269, 19.675], [7.79, 6.15, 18.068], [7.817, 8.908, 18.163], [6.141, 3.976, 22.276], [6.143, 0.165, 23.808], [0.89, 1.31, 23.381], [7.889, 10.344, 21.987], [7.845, 0.889, 18.041], [4.452, 3.669, 18.165], [2.626, 8.958, 20.029], [2.669, 6.42, 19.844], [6.133, 4.959, 18.573], [4.385, 2.308, 19.672], [7.892, 6.566, 23.372], [4.388, 7.814, 21.794], [0.891, 10.345, 21.98], [9.543, 4.911, 18.358], [2.64, 2.607, 23.756], [7.887, 2.566, 21.796], [2.679, 1.191, 19.896], [9.553, 10.227, 18.415], [6.144, 7.856, 23.75], [7.891, 1.315, 23.38], [4.392, 10.341, 21.993], [2.641, 3.974, 22.28], [9.621, 3.686, 20.092], [4.439, 0.88, 18.094], [2.661, 3.699, 20.097], [6.14, 3.707, 20.156], [6.141, 9.228, 22.278], [9.64, 9.231, 22.266], [6.151, 10.227, 18.551], [2.739, 4.924, 18.375], [4.491, 8.888, 18.115], [4.392, 6.561, 23.377], [2.635, 7.859, 23.747], [9.634, 2.61, 23.758], [7.887, 7.816, 21.787], [0.883, 7.494, 19.697], [4.475, 6.162, 18.06], [9.642, 5.421, 23.8], [4.391, 5.09, 21.987], [6.154, 1.18, 19.951], [9.642, 7.861, 23.737], [4.396, 7.551, 19.651], [4.388, 2.562, 21.797], [2.64, 9.227, 22.272], [7.822, 3.671, 18.158], [0.912, 6.14, 18.121], [9.645, 8.951, 20.081], [6.127, 8.966, 20.142], [7.886, 7.547, 19.654], [9.643, 0.166, 23.798], [6.142, 5.415, 23.8], [0.771, 8.743, 18.078], [0.891, 3.59, 18.154], [7.903, 2.309, 19.66], [2.637, 0.164, 23.801], [6.135, 6.425, 19.979], [7.891, 5.093, 21.984], [0.894, 7.815, 21.783], [6.138, 2.607, 23.751], [9.64, 3.978, 22.281], [9.598, 1.172, 19.879], [9.857, 5.171, 16.297], [3.97, 7.706, 15.719], [8.189, 7.157, 12.582], [8.757, 1.058, 14.828], [9.613, 6.407, 19.822], [2.371, 5.075, 16.294], [0.892, 6.002, 16.321], [9.991, 9.88, 16.268], [2.307, 9.749, 16.356], [1.356, 2.803, 15.781], [1.915, 8.441, 12.366], [5.281, 0.707, 14.122], [7.836, 8.829, 11.98], [8.24, 6.983, 15.498], [5.316, 6.193, 12.598]]}, "structure_after_r2SCAN": {"cell_angstrom": [10.5, 10.5, 29.0], "elements": "O Si O O O Si Si Si Si O O Si O O Si O O Si O O O Si O O O O O Si Si Si O O O O O Si O Si O Si O O O Si Si O O O Si Si O O Si O Si O O O O O O Si O O Si O O O O O O Si Hf O O Hf O Hf O Hf O O Hf O Hf O O O O O Hf Hf Hf O O Hf O O O Hf O Hf O Hf O O O O Hf Hf Hf Hf O Hf O O O Hf O O O O O Hf O Hf O O O O Hf O O O O Hf O O O O O Hf O O Tl O Tl O O Al O O Tl O Tl Al Tl Tl", "tags": "00010110100001111010110111100011010001011100000110011110100001100101011122221121112222111111222122112222111122111222211221212211111221112122221111111111111111", "positions_angstrom": [[9.705, 2.914, 5.274], [5.353, 4.503, 6.684], [2.316, 9.972, 5.798], [6.142, 3.709, 10.6], [0.91, 6.389, 7.614], [9.198, 6.207, 11.807], [4.96, 9.297, 11.406], [0.956, 6.766, 6.015], [1.59, 7.057, 11.631], [6.154, 0.969, 7.88], [7.594, 1.298, 5.712], [10.492, 2.656, 8.424], [0.578, 3.699, 7.328], [7.697, 8.636, 10.217], [4.976, 2.637, 11.041], [1.507, 7.238, 10.026], [2.148, 10.032, 10.154], [9.18, 1.547, 6.05], [5.325, 9.99, 9.988], [6.654, 5.392, 6.305], [1.073, 3.686, 11.663], [2.218, 9.917, 11.767], [1.204, 1.643, 8.802], [1.063, 0.384, 12.384], [0.173, 8.45, 15.05], [5.556, 1.867, 12.288], [9.078, 4.576, 12.033], [7.882, 5.614, 7.311], [3.874, 9.891, 6.335], [2.011, 6.292, 8.8], [0.184, 6.596, 12.292], [6.458, 6.246, 9.979], [5.508, 2.968, 6.168], [2.585, 5.808, 11.959], [10.183, 0.298, 5.701], [0.75, 9.684, 6.264], [4.953, 0.424, 5.632], [7.774, 7.195, 9.58], [9.308, 1.839, 7.649], [2.401, 4.424, 11.099], [10.135, 0.106, 10.183], [3.671, 3.539, 11.45], [0.666, 5.363, 5.192], [6.073, 1.426, 6.314], [3.725, 6.947, 6.497], [9.153, 5.271, 6.466], [5.13, 4.514, 8.306], [2.225, 4.832, 9.524], [10.008, 3.433, 11.337], [10.303, 4.247, 6.007], [4.221, 5.457, 6.04], [9.876, 3.351, 9.738], [0.955, 0.088, 9.216], [8.974, 10.022, 12.486], [6.32, 4.725, 9.39], [3.804, 10.355, 7.899], [9.569, 2.016, 12.007], [2.442, 7.147, 5.561], [4.506, 8.368, 6.26], [0.769, 9.697, 7.897], [0.193, 8.203, 5.798], [0.2, 9.872, 15.803], [6.205, 9.383, 12.468], [7.91, 7.113, 7.961], [4.909, 0.551, 8.849], [4.382, 7.837, 11.294], [7.689, 4.542, 8.532], [4.456, 1.857, 9.697], [3.37, 6.848, 8.094], [3.75, 10.255, 12.165], [9.083, 6.428, 10.207], [10.039, 0.459, 11.769], [0.22, 7.379, 22.756], [0.211, 3.377, 21.188], [0.219, 5.902, 21.372], [3.717, 2.125, 22.769], [0.234, 1.638, 17.591], [2.07, 11.073, 17.786], [1.969, 6.228, 23.188], [0.222, 3.092, 19.064], [7.112, 6.978, 17.47], [7.156, 9.722, 17.551], [5.467, 4.788, 21.662], [5.469, 0.977, 23.195], [0.216, 2.122, 22.768], [7.215, 11.156, 21.374], [7.175, 1.715, 17.436], [3.771, 4.499, 17.559], [1.947, 9.775, 19.427], [1.991, 7.238, 19.236], [5.459, 5.776, 17.973], [3.71, 3.125, 19.054], [7.218, 7.378, 22.759], [3.714, 8.626, 21.181], [0.217, 11.157, 21.367], [8.876, 5.731, 17.748], [1.966, 3.419, 23.143], [7.213, 3.378, 21.183], [2.012, 2.007, 19.289], [8.887, 11.061, 17.805], [5.47, 8.668, 23.136], [7.217, 2.127, 22.767], [3.718, 11.153, 21.38], [1.967, 4.786, 21.667], [8.949, 4.502, 19.481], [3.766, 1.712, 17.478], [1.985, 4.516, 19.487], [5.466, 4.519, 19.544], [5.467, 10.04, 21.664], [8.966, 10.043, 21.653], [5.473, 11.05, 17.929], [2.055, 5.755, 17.774], [3.807, 9.712, 17.526], [3.718, 7.373, 22.764], [1.961, 8.671, 23.134], [8.96, 3.422, 23.145], [7.213, 8.628, 21.174], [0.208, 8.326, 19.083], [3.802, 6.991, 17.455], [8.968, 6.233, 23.186], [3.717, 5.902, 21.373], [5.478, 1.992, 19.336], [8.968, 8.673, 23.124], [3.721, 8.374, 19.048], [3.714, 3.374, 21.183], [1.966, 10.039, 21.659], [7.149, 4.495, 17.552], [0.237, 6.988, 17.504], [8.979, 9.772, 19.468], [5.461, 9.782, 19.526], [7.212, 8.367, 19.051], [8.969, 0.978, 23.184], [5.468, 6.227, 23.187], [0.118, 9.589, 17.472], [0.228, 4.43, 17.553], [7.228, 3.125, 19.046], [1.963, 0.976, 23.187], [5.458, 7.237, 19.374], [7.217, 5.905, 21.371], [0.22, 8.627, 21.17], [5.464, 3.419, 23.138], [8.966, 4.79, 21.668], [8.926, 1.995, 19.274], [9.19, 5.975, 15.705], [3.292, 8.281, 15.162], [8.13, 7.18, 12.533], [8.038, 2.008, 14.242], [8.943, 7.229, 19.211], [1.708, 5.944, 15.691], [0.202, 6.84, 15.701], [9.326, 10.737, 15.686], [1.652, 10.587, 15.751], [0.64, 3.684, 15.154], [1.895, 8.447, 12.362], [4.961, 0.771, 14.136], [7.792, 8.861, 11.937], [7.578, 8.047, 15.155], [5.285, 6.178, 12.589]]}, "run_times": ["melt and quench of 2 cells with the learned potential PET-MAD, 64 runs (158 atoms): 2,006 to 5,754 s each on 4 vCPUs (AMD EPYC, Intel Xeon).", "r²SCAN relaxation, 123 runs (158 atoms): 98 to 1,261 s each on 16 vCPUs (AMD EPYC, Intel Xeon).", "HSE06 single point, 4 runs (158 atoms): 378 to 661 s each on 16 vCPUs (AMD EPYC, Intel Xeon)."]}